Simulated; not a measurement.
{"step": "CHC* → CH* + C*", "face": "Ir(111)", "about": "Part of a network of reactions for the thermal atomic layer deposition of Ir on itself. The slab was cut from the crystal at rev-vdW-DF2's lattice (a = 3.859 Å), and is 11.1 Å thick, with its lowest 67% of atoms held. In rev-vdW-DF2's tests of this slab with Cl, CO and an adatom, a finer k-mesh than the energies' moved an energy of adsorption by up to 0.02 eV (1.0%), a wider cell (where the site was the same) by 0.05 eV (2.3%), and more held layers by 0.06 eV (2.9%), where the percentages are of those energies' mean size.", "method": "Plane-wave PAW DFT in our DFT code. rev-vdW-DF2 made the structures and vibrations, from starts that learned potentials proposed, and r²SCAN+rVV10, optB88-vdW and RPBE are single points on those structures. optB88-vdW is close kin to rev-vdW-DF2, so their agreement shows little, and RPBE has no dispersion, so it binds large fragments too weakly. A star marks what is adsorbed. Each fragment is alone in its cell on a clean face, where a film that grows is crowded and rough. Energies are electronic, with no zero-point energy unless they say so. The slab is Ir96, with its lowest 64 atoms held, in a cell of 1.03 nm² by 27.5 Å, with a dipole correction. Its k-mesh is 2×2 shifted for structures and 3×3 shifted for energies, which are extrapolated from a Gaussian smearing of 0.2 eV. Each energy had a search for lower electronic states. rev-vdW-DF2's also tested for a magnet, and the other methods have spin only where it found one. Wavenumbers are with the slab held still, so by the reduced mass the stretch of a bond to one of its atoms is too low, by up to about half where that atom is much the lighter. Reactants and products are each at their lowest found, and apart, from runs that aren't among those timed here. Atoms count as bonded within 1.22 times the sum of their covalent radii plus 0.1 Å, and hollows of different stacking aren't told apart.", "search": "The learned potential PET-MAD began 18 scans and 40 guesses with the bonds half made, and refined the lowest, which it also tried at 24 other places. Another learned potential climbed from 32 copies of the lowest tops. DFT tried 2 of the lowest paths, and a lower one may exist. Moves between sites and conformers are taken to be faster than the step. One calculator jumped between all these structures, which is the likely cause of any warning on its trajectory's energy.", "known_errors": ["Against 15 barriers of small molecules on Ru, Rh, Ir and NiAl, derived from measurements (three are those of functionals that match molecular beams, one of them RPBE), the mean absolute error was 0.41 eV (46% of the mean size) in rev-vdW-DF2, 0.50 (55%) in r²SCAN+rVV10, 0.35 (39%) in optB88-vdW and 0.16 (18%) in RPBE. On average rev-vdW-DF2 put the 7 from the gas 0.56 eV (77%) too low, the 5 splittings on the surface 0.29 eV (31%) too low and the 3 recombinations 0.28 eV (22%) too high. In rev-vdW-DF2, 29 differences between them of over 0.2 eV (0.87 on average) were 58% off, and 86% had the right sign. So rev-vdW-DF2 missed our pass mark (0.2 eV and 25%, with differences under 50% off and 85% right in sign). RPBE met it. Trends between faces are barely tested. No measured case had a halogen, a precursor or a large ligand, or was on Mo or a silicide.", "A random 162 steps were searched again on PET-MAD alone, about three times as hard and from another seed. In rev-vdW-DF2 its top was over 0.1 eV lower (about 14% of a typical barrier) in 24, and that much higher in 11. Only 10 of the lower ones were converged saddles that lead to the products, and those were at most 0.5 eV lower.", "As a test of the program alone, VASP made r²SCAN+rVV10 single points on the same structures for 1099 steps of smaller fragments without spin. Its barriers differed from our DFT code's by a mean 0.004 eV (0.6% of their mean size), and by at most 0.03."], "outcome": "The top is a saddle that was converged on DFT's forces, with a negative curvature along its mode. DFT relaxations from its two sides gave the structures before and after it. Those could stop at 0.05 eV/Å, so either may be a shelf and no true minimum. The C–C distance is already 2.17 Å in the minimum before this saddle, which is past what counts as a bond. DFT also followed that first stretch, and its top lies 0.05 eV lower in rev-vdW-DF2.", "top_above_the_reactants_eV": {"rev-vdW-DF2": 0.72, "r²SCAN+rVV10": 0.73, "optB88-vdW": 0.74, "RPBE": 0.76, "range": "0.04 eV, 5% of their mean size (0.02 eV without RPBE)"}, "reaction_energy_eV": {"rev-vdW-DF2": -0.72, "r²SCAN+rVV10": -0.79, "optB88-vdW": -0.68, "RPBE": -0.65, "range": "0.14 eV, 20% of their mean size (0.11 eV without RPBE)", "signs": "agree"}, "rates": {"about": "By transition-state theory, at kT/h over the highest in free energy of the top and the two sides, with no tunnelling, diffusion or count of equivalent paths. Where two fragments meet, a constant is per site, and is to be multiplied by both coverages. The adsorbate's atoms vibrate harmonically on a rigid slab, with imaginary modes and those under 50 cm⁻¹ raised to that, which understates the entropy of what is loosely bound.", "°C": [200, 300, 400], "forward": {"rev-vdW-DF2_zero_point_change_to_the_top_eV": -0.03, "rev-vdW-DF2_prefactor_over_the_top_at_300_°C_per_s": "3.0e+12", "log10_rate_constant_per_s": {"rev-vdW-DF2": [5.1, 6.4, 7.3], "r²SCAN+rVV10": [5.1, 6.4, 7.3], "optB88-vdW": [5.0, 6.3, 7.2], "RPBE": [4.8, 6.1, 7.1], "range": [0.3, 0.3, 0.2], "range_without_RPBE": [0.1, 0.1, 0.1]}}, "backward": {"rev-vdW-DF2_zero_point_change_to_the_top_eV": -0.02, "rev-vdW-DF2_prefactor_over_the_top_at_300_°C_per_s": "7.8e+12", "log10_rate_constant_per_s": {"rev-vdW-DF2": [-2.3, 0.4, 2.3], "r²SCAN+rVV10": [-3.2, -0.4, 1.6], "optB88-vdW": [-2.0, 0.6, 2.5], "RPBE": [-2.0, 0.7, 2.5], "range": [1.2, 1.1, 0.9], "range_without_RPBE": [1.2, 1.0, 0.9]}}}, "in_rev-vdW-DF2": {"apart": {"CHC*": "C to 3 Ir; C to 2 Ir", "CH*": "C to 3 Ir", "C*": "C to 3 Ir"}, "along_the_path": {"before": {"eV_against_the_top_on_the_structures_mesh": -0.07, "parting_C1–C2_Å": 2.17, "bonded": "C to 3 Ir (×2)"}, "top": {"eV_against_the_top_on_the_structures_mesh": 0.0, "parting_C1–C2_Å": 2.29, "bonded": "C to 3 Ir (×2)"}, "after": {"eV_against_the_top_on_the_structures_mesh": -1.18, "parting_C1–C2_Å": 2.96, "bonded": "C to 3 Ir (×2)"}}, "at_the_top": {"bonds_to_the_slab_Å": {"C1–Ir(s)": [1.88, 1.95, 2.03], "C2–Ir(s)": [1.89, 2.03, 2.48]}, "own_bonds_Å": {"C2–H3": 1.09}, "bader_charge_e": -0.63, "bader_charges_e": {"C1": -0.43, "C2": -0.33, "H3": 0.13}, "work_function_eV": {"clean": 5.75, "with_it": 5.48}, "d_band_centre_of_the_bonded_atoms_when_clean_eV": -2.13, "largest_move_of_a_slab_atom_Å": 0.23, "wavenumbers_cm-1": "171i 400 497 530 636 680 708 869 3070", "structure_Å": "C1 0.00 0.00 1.16; C2 -1.72 1.48 1.45; H3 -1.72 1.33 2.53; Ir(s) -1.56 -0.64 0.17; Ir(s) -0.14 1.79 0.22; Ir(s) 1.35 -0.68 0.05; Ir(s) -2.99 1.80 0.08"}}, "run_times": ["a search for a fragment's poses with the learned potential PET-MAD (99 atoms): 126 s on 16 vCPUs (AMD EPYC).", "a search for a step's saddles with the learned potential PET-MAD, 2 runs (99 atoms): 342 to 850 s each on 16 vCPUs (AMD EPYC).", "rev-vdW-DF2 search for a saddle and its ends in our DFT code, with the learned potential PET-MAD choosing the steps, 2 runs (99 atoms): 632 to 1,421 s each on 16 vCPUs (AMD EPYC).", "rev-vdW-DF2 relaxation of a slab in our DFT code (96 atoms): 58 s on 16 vCPUs (AMD EPYC).", "rev-vdW-DF2 single point on a slab in our DFT code, with a search for lower electronic states, 3 runs (96 to 99 atoms): 30 to 671 s each on 16 vCPUs (AMD EPYC, Intel Xeon).", "r²SCAN+rVV10 single point on a slab in our DFT code, with a search for lower electronic states, 2 runs (96 to 99 atoms): 206 to 260 s each on 16 vCPUs (AMD EPYC).", "optB88-vdW single point on a slab in our DFT code, with a search for lower electronic states, 2 runs (96 to 99 atoms): 52 to 59 s each on 16 vCPUs (AMD EPYC).", "RPBE single point on a slab in our DFT code, with a search for lower electronic states, 2 runs (96 to 99 atoms): 39 to 63 s each on 16 vCPUs (AMD EPYC).", "searches for saddles and their ends with a learned potential, and not DFT (99 atoms): 14 s on one shared H100.", "rev-vdW-DF2 force constants of an adsorbate by finite differences in our DFT code (99 atoms): 405 s on 16 vCPUs (AMD EPYC)."]}